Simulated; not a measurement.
{"formula": "CrNb2Se4", "space_group": "C2/m", "property": "electric field gradients and quadrupole couplings", "method": {"name": "r²SCAN", "program": "dft", "known_error": "In our tests on 74 crystals, none a known magnet or with a U, 83 quadrupole couplings lay typically 10% from the measured ones, but small ones can be far off, and in four salts with nearly degenerate d orbitals Fe's Mössbauer splittings were mostly 1.6 to 3 times too large."}, "notes": ["The gradients are for atoms at rest. Vzz is the tensor's principal value of largest size. A coupling is the size of eQVzz/h, for the isotope's tabulated quadrupole moment Q (Stone, IAEA, INDC(NDS)-0833, 2021). A site's number counts its element's sites in the structure's order.", "The gradients are those of the magnetic state, whose order, uneven filling of the orbitals or slight distortion can give a site a gradient or an asymmetry that the structure's symmetry forbids. Where it makes a site's atoms differ, the largest is given. An NQR line leaves out the hyperfine field of that order, which would split it.", "The remaining notes are on the crystal's structure and ground state.", "Without a U, r²SCAN can turn an insulating sulfide or selenide with moments into a metal, as r²SCAN did GaV₄S₈ in our tests, though most such metals had no gap in HSE06 either.", "r²SCAN can give a metal moments that are too large, or that the real one lacks, and can choose the wrong order.", "r²SCAN puts the magnetic metals Cr, Fe and Co too low in energy beside many of their compounds, so this crystal's energy above the hull may be too high."], "caution": "Some of these results are doubtful; see the notes after them.", "values": {"sites": {"Cr": {"Vzz_1e21_V_per_m2": -4.28, "asymmetry": 0.39, "isotope": "53Cr", "quadrupole_coupling_size_MHz": 15.5, "highest_NQR_line_MHz": 7.96}, "Nb": {"Vzz_1e21_V_per_m2": -2.66, "asymmetry": 0.12, "Vzz_axis": "towards a neighbouring Se", "isotope": "93Nb", "quadrupole_coupling_size_MHz": 20.5, "highest_NQR_line_MHz": 3.42}, "Se1": {"Vzz_1e21_V_per_m2": 4.88, "asymmetry": 0.64}, "Se2": {"Vzz_1e21_V_per_m2": -6.07, "asymmetry": 0.41}}}, "structure": {"cell": {"a": 13.767, "b": 3.517, "c": 6.366, "beta": 115.23}, "sites": [["Cr", "2a", 0, 0, 0], ["Nb", "4i", 0.2568, 0, 0.3232], ["Se", "4i", 0.1023, 0, 0.4503], ["Se", "4i", 0.3635, 0, 0.0197]], "relaxed_in": "r²SCAN", "starting_structure": "a measured one from the Crystallography Open Database"}, "ground_state": {"method": "r²SCAN", "program": "dft", "energy_above_hull_meV_per_atom": 19, "magnetic_order": "antiferromagnetic"}, "notes_on_the_results": {"notes": ["By Löwdin's projections, Nb's d orbitals hold 4.22 electrons, and dxy + dx²−y² − (dxz + dyz)/2 − dz² is −0.22, with z along the axis of Vzz. These counts move charge from anions to cations, so they compare only between sites with like neighbours, and to about 0.03 electron. A positive imbalance makes Vzz more positive, but uneven p orbitals, which aren't counted, often outweigh it.", "At Cr, Se1 and Se2, a coarser mesh of k-points may change the gradient by up to a quarter, or by 0.04 × 10²¹ V/m² where it is small."]}, "run_times": {"this_property": ["r²SCAN single point with electric field gradients, 2 runs (14 atoms, spin-polarised): 30 s (400 k-points) and 58 s (735 k-points) on 16 vCPUs (AMD EPYC).", "r²SCAN single point (14 atoms, 384 k-points, spin-polarised): 94 s on 16 vCPUs (AMD EPYC).", "Together these used 49 vCPU-minutes."]}}